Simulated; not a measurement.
{"formula": "TaNb3V4O20", "space_group": "Pm", "property": "Seebeck coefficient against doping and temperature", "of": {"carriers": "holes"}, "method": {"name": "Boltzmann equation at a constant relaxation time, on HSE06's bands with spin–orbit coupling, as our own script fitted them to its levels and r²SCAN's", "program": "The DFT code and BoltzTraP2 26.3.1", "known_error": "In our only tests with gaps over 1 eV in r²SCAN, on three oxides and TiCoSb, whose gaps reach 2.2 eV, it fell short of all 14 measured coefficients, typically by a third. Our checks add no k-points between the lines that a note describes, so a value can occasionally be off by several times what they show, above all where many bands cross near an edge, as in a supercell."}, "notes": ["Each mass is that of one parabolic band with as many holes and the same conductivity or Seebeck coefficient.", "The values without an axis are for grains of all orientations side by side. In so low a symmetry the axes are the conductivity's principal ones, which are found anew at each doping and temperature.", "While one sign of carrier conducts, the coefficient depends on how the relaxation time changes with energy, and not on its length. The second set of values has scattering in proportion to the density of states, which in doped crystals missed measurements by more, nearly always falling short, and sometimes had the wrong sign.", "Doping only moves the Fermi level in the static crystal's bands, which is crude at 10²¹ per cm³. Phonon drag and polarons are left out, and whether the crystal can be so doped or so heated isn't calculated.", "The remaining notes are on the crystal's structure and ground state.", "In our tests on thirteen oxides of pentavalent V, the gap in r²SCAN was from 13% narrower than the measured one to 30% wider, and more often wider."], "caution": "Some of these results are doubtful; see the notes after them.", "values": {"net_doping_per_cm3": [1e+18, 1e+19, 1e+20, 1e+21], "seebeck_coefficient_microvolt_per_K": {"300 K": [679, 480, 284, 102], "600 K": [747, 549, 351, 157], "900 K": [788, 589, 391, 196]}, "seebeck_coefficient_with_scattering_by_density_of_states_microvolt_per_K": {"300 K": [638, 440, 247, 91], "600 K": [720, 521, 324, 134], "900 K": [756, 558, 360, 163]}, "seebeck_coefficient_by_axis_microvolt_per_K": {"best conducting": {"300 K": [690, 492, 296, 112], "600 K": [749, 550, 352, 152], "900 K": [778, 579, 380, 181]}, "second": {"300 K": [646, 448, 249, 63], "600 K": [728, 530, 333, 155], "900 K": [785, 586, 389, 201]}, "third": {"300 K": [679, 481, 284, 91], "600 K": [793, 595, 398, 228], "900 K": [891, 693, 496, 311]}}, "conductivity_over_relaxation_time_1e18_per_ohm_m_s": {"300 K": [0.011, 0.11, 1.1, 9.2], "600 K": [0.0088, 0.087, 0.87, 7.9], "900 K": [0.0072, 0.071, 0.71, 6.5]}, "conductivity_over_relaxation_time_by_axis_1e18_per_ohm_m_s": {"best conducting": {"300 K": [0.023, 0.23, 2.3, 22], "600 K": [0.02, 0.2, 2.0, 18], "900 K": [0.016, 0.16, 1.6, 14]}, "second": {"300 K": [0.0079, 0.079, 0.76, 4.7], "600 K": [0.0051, 0.051, 0.49, 4.0], "900 K": [0.004, 0.04, 0.39, 3.5]}, "third": {"300 K": [0.0015, 0.015, 0.15, 1.3], "600 K": [0.0014, 0.014, 0.14, 1.3], "900 K": [0.0016, 0.016, 0.16, 1.7]}}, "fermi_level_below_the_valence_band_top_eV": {"300 K": [-0.14, -0.08, -0.02, 0.07], "600 K": [-0.34, -0.22, -0.1, 0.04], "900 K": [-0.56, -0.38, -0.2, 0.0]}, "conductivity_mass_in_electron_masses": {"300 K": [2.6, 2.6, 2.7, 3.1], "600 K": [3.2, 3.2, 3.3, 3.6], "900 K": [3.9, 3.9, 4.0, 4.3]}, "seebeck_mass_in_electron_masses": {"300 K": [4.2, 4.2, 4.2, 3.7], "600 K": [3.6, 3.6, 3.5, 3.3], "900 K": [3.2, 3.2, 3.2, 3.1]}, "highest_power_factor_over_relaxation_time_1e10_W_per_m_K2_s": {"300 K": 12, "600 K": 20, "900 K": 25}, "doping_at_that_power_factor_per_cm3": {"300 K": 4e+20, "600 K": 8e+20, "900 K": 1e+21}, "seebeck_coefficient_at_that_power_factor_microvolt_per_K": {"300 K": 168, "600 K": 179, "900 K": 196}, "gap_of_these_bands_eV": 3.32}, "structure": {"cell": {"a": 6.979, "b": 5.555, "c": 11.901, "beta": 90.07}, "sites": [["Ta", "1a", -0.0009, 0, 0.0021], ["Nb", "1a", 0.1835, 0, 0.5017], ["Nb", "1b", 0.4964, 0.5, 0.384], ["Nb", "1b", 0.6854, 0.5, 0.8844], ["V", "1a", 0.3687, 0, 0.7888], ["V", "1a", 0.8095, 0, 0.2883], ["V", "1b", 0.3103, 0.5, 0.0967], ["V", "1b", 0.869, 0.5, 0.5969], ["O", "1a", 0.0158, 0, 0.3663], ["O", "1a", 0.1601, 0, 0.8655], ["O", "1a", 0.3123, 0, 0.6467], ["O", "1a", 0.8681, 0, 0.1472], ["O", "1b", 0.3666, 0.5, 0.2377], ["O", "1b", 0.5166, 0.5, 0.0204], ["O", "1b", 0.6618, 0.5, 0.5191], ["O", "1b", 0.8104, 0.5, 0.7382], ["O", "2c", 0.1817, 0.2502, 0.0658], ["O", "2c", 0.339, 0.2501, 0.4422], ["O", "2c", 0.4958, 0.2486, 0.8198], ["O", "2c", 0.6811, 0.2489, 0.3185], ["O", "2c", 0.839, 0.2501, 0.943], ["O", "2c", 0.997, 0.2513, 0.5667]], "relaxed_in": "r²SCAN", "starting_structure": "a calculated one from the Materials Project"}, "ground_state": {"method": "r²SCAN", "program": "dft", "energy_above_hull_meV_per_atom": 0, "magnetic_order": "none"}, "notes_on_the_results": {"notes": ["The bands are r²SCAN's, corrected by a fit to HSE06's own levels at 35 k-points. Near the edges the fit misses a point that is left out of it by about 2 meV, on average.", "The bands have a gap of 3.32 eV, against a gap of 2.37 eV in r²SCAN with spin–orbit coupling.", "Within 0.3 eV of their top, the valence bands have maxima at the zone-boundary point k = (0.5, 0, −0.5) (one valley, shared by 2 bands), at a point near k = (0.35, 0, 0) (2 valleys, 0.15 eV lower), at a point near k = (0.27, 0, −0.5) (2 valleys, 0.22 eV lower) and at the zone-boundary point k = (0.5, 0, 0) (one valley, 0.24 eV lower). Here k is in the reciprocal axes of the conventional cell. Valleys with a barrier of under 15 meV between them count as one. Where two bands cross, the interpolation can make the crossing look like a valley.", "The sums count the calculated bands' states within 1.2 eV of the band edges, with BoltzTraP2's limit on the Fermi function's argument (fd._FD_XMAX) set to 60. For the second set, our script finds the mean squared velocity at each energy in bins of 0.005 meV, on up to eight randomly shifted k-meshes.", "BoltzTraP2 interpolated the bands from 627 k-points that symmetry leaves distinct, and misses further points near the edges by about 1 meV. The crystal's lattice planes lie up to 11.9 Å apart, so each k-point near a band edge was put on a line of 16 across the zone, at right angles to those planes. As a check, the sums were repeated with lines of half as many, and with a Fourier series that is smoother from one line to the next, each time with other random shifts. That changes the given tables of Seebeck coefficients and conductivities by 4% or less, with a coefficient's size taken as at least 86 μV/K and at most 500.", "The highest power factor is sought among the dopings of 10¹⁷ to 10²¹ per cm³ that give the coefficient the carriers' own sign, and leave the Fermi level within 0.5 eV of the gap. At 900 K it is still rising at one of those limits."]}, "run_times": {"this_property": ["r²SCAN+SOC single point with band energies, 6 runs (28 atoms, 24 k-points): from 40 s (bands at 5 k-points) to 1.9 min (bands at 51 k-points) on 16 vCPUs (Intel Xeon), summing to 7.9 min.", "Gaussian-process model of a hybrid's correction to the bands, 3 runs: 1 to 2 s each on 4 vCPUs (AMD EPYC), summing to 5 s.", "HSE06+SOC single point with band energies, 4 runs (28 atoms, 8 k-points, light settings): from 3.5 min to 5.8 min (both of those: bands at 9 k-points) on 32 vCPUs (Intel Xeon), summing to 18 min.", "r²SCAN+SOC single point with band energies, 8 runs (28 atoms, 24 k-points): from 1.8 min (bands at 64 k-points) to 4.5 min (bands at 63 k-points) on 16 vCPUs (Intel Xeon), summing to 26 min.", "BoltzTraP2, band interpolation and Boltzmann transport, 3 runs (28 atoms, 42 bands): from 40 s (319 irreducible k-points) to 50 s (627 irreducible k-points) on 4 vCPUs (AMD EPYC), summing to 2.3 min.", "BoltzTraP2, band interpolation and search for valleys (28 atoms, 42 bands, 128 irreducible k-points): 3 s on 4 vCPUs (AMD EPYC).", "Together these used 19 vCPU-hours."]}}